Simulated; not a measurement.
{"fragment": "Ir(CH2CHCH2)(CO)3", "formula": "IrC6H5O3", "covered_by": "NH*, 14 in the cell, or 7.7 a nm²", "face": "Ir(211)", "about": "Part of a network of reactions for the thermal atomic layer deposition of Ir on itself. The slab was cut from the crystal at rev-vdW-DF2's lattice (a = 3.859 Å), and is 8.5 Å thick, with its lowest 50% of atoms held. It has (111) terraces three atoms wide, between (100) steps. In rev-vdW-DF2's tests of this slab with Cl, CO and an adatom, a finer k-mesh than the energies' moved an energy of adsorption by up to 0.008 eV (0.4%), a wider cell (where the site was the same) by 0.009 eV (0.5%), and more held layers by 0.02 eV (1.2%), where the percentages are of those energies' mean size.", "method": "Plane-wave PAW DFT in our DFT code. rev-vdW-DF2 made the structures and vibrations, from starts that learned potentials proposed, and r²SCAN+rVV10, optB88-vdW and RPBE are single points on those structures. optB88-vdW is close kin to rev-vdW-DF2, so their agreement shows little. RPBE has no dispersion, so it binds large fragments too weakly, to the slab and to each other. A star marks what is adsorbed. Energies are electronic, with no zero-point energy unless they say so. PET-MAD ran with D3 dispersion. The slab is Ir120, with its lowest 60 atoms held, in a cell of 1.82 nm² by 30 Å, with a dipole correction. Its k-mesh is 2×2 shifted for structures and 2×2 shifted for energies, which are extrapolated from a Gaussian smearing of 0.2 eV. Each energy had a search for lower electronic states. rev-vdW-DF2's also tested for a magnet, and the other methods have spin only where it found one. In a bond or a structure the slab's atoms are marked (s) and the layer's (l), and z is from the slab's highest atom under the layer alone. Atoms count as bonded within 1.22 times the sum of their covalent radii plus 0.1 Å, and hollows of different stacking aren't told apart. Wavenumbers are with the slab held still, so by the reduced mass the stretch of a bond to one of its atoms is too low, by up to about half where that atom is much the lighter. The layer is held still too, so the stretch of a heavy atom's bond to one of its light atoms can be several times too low. The layer's copies are spectators, and whatever the equation names is added to them. Every structure has that same count, which stay whole on the slab but are arranged anew, and its energy is taken against the layer alone, as its own search arranged it, which needn't be the lowest way. What is added can squeeze the spectators into the rest of a small cell, which can cost more than on a wide face at this coverage. Only a metal atom that is added, bare or in a complex, may bond to spectators, and not if one of its ligands is their like. Any other bond to one counts as another species, and so as another step. Whether such a layer would form, or last at a process's temperature, isn't tested here.", "the_layer_alone_in_rev-vdW-DF2": {"copies_by_their_bonds": {"N to 2 Ir": 7, "N to 3 Ir": 7}}, "known_errors": ["Against 9 binding energies of H, O and small molecules on Ru, Rh and Ir, derived from measurements, the mean absolute error was 0.33 eV (29% of the mean size) in rev-vdW-DF2, 0.49 (43%) in r²SCAN+rVV10, 0.33 (29%) in optB88-vdW and 0.29 (25%) in RPBE. In rev-vdW-DF2, all of them were too strong. RPBE's error is mostly that of NH₃ and two alkanes, which it binds too weakly or not at all. In rev-vdW-DF2, 7 differences between them of over 0.2 eV (0.61 on average) were 25% off, and 100% had the right sign. So rev-vdW-DF2 missed our pass mark (0.2 eV and 25%, with differences under 50% off and 85% right in sign). Trends between faces are barely tested. No measured case had a halogen, a precursor or a large ligand, or was on Mo or a compound.", "In all 26 whole reactions that were checked against tabulated enthalpies (of metal halides, carbonyls and RuO₄), all four methods put the way from the gaseous precursor to the film too far uphill, by a mean 1.6 to 1.9 eV a molecule (47% to 57% of the mean size). Their spread doesn't show this error, and how it's shared among the steps is unknown.", "That check is of clean faces. Among spectators only two values were checked, water's binding among O on Ru and CO's barrier to burning among O on Rh (with 0.44 of a layer, against the measured 0.5), and the mean absolute error was 0.18 eV (20% of the mean size) in rev-vdW-DF2, 0.33 (37%) in r²SCAN+rVV10, 0.18 (21%) in optB88-vdW and 0.27 (30%) in RPBE. These are too few for a pass.", "A lower arrangement may exist. A fragment that is no step's reactant has seldom had such a start.", "Of 161 random states and tops on covered faces, a search twice as long from another seed found one lower by over 0.1 eV for 29 (18%), by 1.12 eV at most, and only a higher one for 25. It found one for 1 of the 2 that had none.", "In 14 random cases with no spin in the narrower cells, VASP's r²SCAN+rVV10 gave the saddles' heights over their two ends within 0.008 eV of this program's on average (1.0% of their mean size), and 0.04 eV at worst."], "search": "The learned potential PET-MAD relaxed 56 starts, and then 80 changes to the lowest. The starts brought the free molecule down onto the layer or into a hole in it, or took its poses from the clean face, so a lower form may lie behind a barrier. One more had DFT's state on the clean face, held while the spectators settled. Some were set aside, as it broke up (6 starts); two spectators came within bonding distance (6 starts). Another learned potential relaxed the lowest again. DFT relaxed 7 of the proposed structures. The given state is from one that was taken from the path of a step.", "reaction": "Ir(CH2CHCH2)(CO)3(g) → Ir(CH2CHCH2)(CO)3*", "its_energy_eV": {"covered": {"rev-vdW-DF2": -3.08, "r²SCAN+rVV10": -3.8, "optB88-vdW": -2.97, "RPBE": -0.19, "range": "3.61 eV, 144% of their mean size (0.83 eV without RPBE)", "signs": "agree"}, "clean": {"rev-vdW-DF2": -4.56, "r²SCAN+rVV10": -5.27, "optB88-vdW": -4.42, "RPBE": -2.2}}, "rise_from_the_clean_face_eV": {"rev-vdW-DF2": 1.48, "r²SCAN+rVV10": 1.47, "optB88-vdW": 1.45, "RPBE": 2.02, "range": "0.57 eV, 36% of their mean size (0.03 eV without RPBE)", "signs": "agree"}, "entrance": "PET-MAD pressed the molecule through the layer onto the slab and lifted it off in several ways, and DFT relaxed only the highest point of the lowest one or two, with the height of its centre held and springs that keep its bonds from stretching far, which can raise it. A point whose layer then moved by over 0.8 Å is passed over, so the easiest way in may be lower. It lay 4.7 Å from the slab, and at -0.18 eV against the free molecule in rev-vdW-DF2. So no clear barrier over the gas was seen, but the potential may hide one further in. The layer moved by up to 0.5 Å in that relaxation, so a point further in may lie higher.", "in_rev-vdW-DF2": {"bonded": "Ir to 3 Ir; C to 1 Ir (×5)", "bonded_on_the_clean_face": "Ir to 4 Ir; C to 2 Ir; C to 1 Ir (×4)", "bonds_to_the_slab_Å": {"Ir1–Ir(s)": [2.68, 2.69, 2.73], "C5–Ir(s)": [2.27], "C7–Ir(s)": [2.15], "C10–Ir(s)": [2.05], "C12–Ir(s)": [1.97], "C14–Ir(s)": [2.09]}, "own_bonds_Å": {"Ir1–C2": 2.16, "C2–C5": 1.48, "C5–C7": 1.43, "Ir1–C10": 2.16, "C10–O11": 1.19, "Ir1–C12": 2.1, "C12–O13": 1.19, "Ir1–C14": 1.98, "C14–O15": 1.19}, "bader_charge_e": -0.67, "bader_charges_e": {"Ir1": 0.43, "C2": -0.1, "C5": -0.07, "C7": -0.11, "C10": 0.82, "O11": -1.09, "C12": 0.79, "O13": -1.11, "C14": 0.77, "O15": -1.12}, "work_function_eV": {"the_layer_alone": 3.64, "with_it": 4.26}, "wavenumbers_cm-1": "37 58 93 102 122 132 137 177 195 227 249 279 291 337 369 381 419 428 445 455 462 479 493 522 559 752 814 870 896 937 1008 1092 1158 1199 1349 1443 1448 1729 1741 1781 2999 3012 3032 3067 3091", "to_the_nearest_spectators_Å": ["O15–H(l) 2.30", "H6–H(l) 2.41", "H8–N(l) 2.48"], "structure_Å": "Ir1 0.00 0.00 0.84; C2 -0.81 0.98 2.58; H3 -0.02 1.58 3.05; H4 -1.16 0.22 3.29; C5 -1.91 1.82 2.07; H6 -1.75 2.90 2.08; C7 -3.26 1.35 2.00; H8 -4.07 2.06 2.17; H9 -3.47 0.34 2.36; C10 1.51 -1.52 1.04; O11 1.76 -2.11 2.04; C12 -1.18 -1.53 1.66; O13 -1.24 -2.08 2.71; C14 1.51 1.21 1.25; O15 2.02 1.80 2.15; Ir(s) -0.03 -0.83 -1.71; Ir(s) 1.93 1.04 -0.79; Ir(s) -2.15 -1.37 -0.05; Ir(s) -2.64 1.44 -0.05; Ir(s) 2.36 -1.69 -0.83; H(l) 4.30 1.51 2.13; H(l) -0.47 4.64 1.02; N(l) -5.19 3.67 0.64"}, "doubts": ["Some of these results are doubtful; see the notes after them."], "notes_on_the_results": {"doubts": ["In rev-vdW-DF2 2 of 7 starts of Ir(CH2CHCH2)(CO)3* didn't stay as they were. The lowest of those became Ir(CH2CHCH2)(CO)2* + CO*, 0.10 eV above the given state, which may be short-lived.", "On PET-MAD 8 of 56 starts of Ir(CH2CHCH2)(CO)3* broke up, so it may split where it reaches the slab, as most of those starts put it in a ready hole in the layer. Its state is only the lowest that stayed whole.", "In rev-vdW-DF2 2 of 6 starts of Ir(CH2CHCH2)(CO)3* on the clean face didn't stay as they were. The lowest of those became Ir(CH2CHCH2)(CO)* + 2 CO*, 1.50 eV below the given state, which may be short-lived.", "On PET-MAD 45 of 112 starts of Ir(CH2CHCH2)(CO)3* on the clean face broke up, so it may split as it lands. Its state is only the lowest that stayed whole."]}, "run_times": ["a search for a fragment's layers with the learned potential PET-MAD (200 atoms): 4,865 s on 16 vCPUs (AMD EPYC).", "anneals by molecular dynamics, and relaxations with a learned potential, and not DFT (148 atoms): 34 s on one shared H100.", "relaxations with a learned potential, and not DFT, 2 runs (148 to 163 atoms): 1 to 5 s each on one shared H100.", "rev-vdW-DF2 relaxation of a slab in our DFT code, 11 runs (148 to 163 atoms): 391 to 2,662 s each on 16 vCPUs (AMD EPYC, Intel Xeon).", "rev-vdW-DF2 single point on a slab in our DFT code, with a search for lower electronic states, 6 runs (148 to 163 atoms): 125 to 1,138 s each on 16 vCPUs (AMD EPYC, Intel Xeon).", "a search for a fragment's poses with the learned potential PET-MAD (135 atoms): 3,996 s on 16 vCPUs (Intel Xeon).", "a search for a fragment's poses among spectators with the learned potential PET-MAD (163 atoms): 2,170 s on 16 vCPUs (AMD EPYC).", "a search for spectators' places around a held fragment with the learned potential PET-MAD (163 atoms): 247 s on 16 vCPUs (Intel Xeon).", "r²SCAN+rVV10 single point on a slab in our DFT code, with a search for lower electronic states, 4 runs (148 to 163 atoms): 290 to 657 s each on 16 vCPUs (AMD EPYC, Intel Xeon).", "optB88-vdW single point on a slab in our DFT code, with a search for lower electronic states, 4 runs (148 to 163 atoms): 122 to 232 s each on 16 vCPUs (AMD EPYC, Intel Xeon).", "RPBE single point on a slab in our DFT code, with a search for lower electronic states, 4 runs (148 to 163 atoms): 105 to 220 s each on 16 vCPUs (AMD EPYC, Intel Xeon).", "a run of our DFT code that needed more memory (163 atoms): 726 s on 16 vCPUs (AMD EPYC).", "rev-vdW-DF2 single point on a slab in our DFT code, with a search for lower electronic states (163 atoms): 552 s on 32 vCPUs (Intel Xeon).", "rev-vdW-DF2 force constants of an adsorbate by finite differences in our DFT code, 3 runs (163 atoms): 2,730 to 5,675 s each on 16 vCPUs (Intel Xeon).", "rev-vdW-DF2 relaxation with a molecule's height held in our DFT code, with the learned potential PET-MAD choosing the steps, 2 runs (163 atoms): 1,000 to 1,071 s each on 16 vCPUs (AMD EPYC, Intel Xeon)."]}